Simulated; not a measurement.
{"formula": "KBr4", "space_group": "P-1", "property": "orbital make-up of the electronic states", "method": {"name": "r²SCAN+rVV10, with Löwdin's projections of the states", "program": "our DFT code", "known_error": "In our tests on 61 crystals, our DFT code and VASP agreed within 0.05 eV on a centre and 1 point on a share nine times in ten, but another choice of orbitals often changes a share by 10 to 60% of itself, and typically moves a centre by 0.1 eV, or by 0.3 for an early metal's d and 0.7 for a metal's p."}, "notes": ["Our DFT code projects the states on free atoms' orbitals, made orthogonal by Löwdin's method, and our own script averages over energy, so counts and shares are approximate.", "A shell's centre is the mean energy of the middle 80% of its filled states, over all its element's atoms, and its marks are the means around their 10% and 90% points. Its count includes its share of the bonds, so a formally empty shell has one too.", "Energies are from the valence-band top, and states are counted down to −17 eV. A shell may have gaps between its marks, so its centre is a mean and needn't be a level. Weight in a distant band can pull a mark far out, and the centre too.", "The shares of the highest filled and the lowest empty state are means over any states that are degenerate with them. Those within 0.3 eV can differ, since a flatter band nearby can outweigh that state.", "The rest of the states lies in shells that aren't named, such as most elements' outer s, or in no orbital, as between the atoms. Most metals' empty p shells aren't projected on, so their neighbours' counts and shares take in part of that weight.", "These states are calculated without spin–orbit coupling, which would split Br 4p.", "The remaining notes are on the crystal's structure and ground state.", "The gap of a halide in r²SCAN+rVV10 is typically 25 to 35% too narrow, by our tests."], "values": {"filled_shells": {"K 3p": {"electrons_per_atom": 6.0, "centre_eV": -12.42, "lower_mark_eV": -12.5, "upper_mark_eV": -12.3}, "Br 4p": {"electrons_per_atom": 5.2, "centre_eV": -1.83, "lower_mark_eV": -4.4, "upper_mark_eV": -0.3}}, "shares_within_0.3_eV_of_the_valence_band_top_percent": {"Br 4p": 98, "the rest": 2}, "shares_within_0.3_eV_of_the_conduction_band_bottom_percent": {"Br 4p": 95, "the rest": 5}, "shares_of_the_highest_filled_state_percent": {"Br 4p": 99, "the rest": 1}, "shares_of_the_lowest_empty_state_percent": {"Br 4p": 92, "the rest": 8}}, "structure": {"cell": {"a": 4.513, "b": 8.227, "c": 9.843, "alpha": 102.45, "beta": 93.04, "gamma": 109.32}, "sites": [["K", "2i", 0.176, 0.6819, 0.7637], ["Br", "1a", 0, 0, 0], ["Br", "1h", 0.5, 0.5, 0.5], ["Br", "2i", 0.1535, 0.0264, 0.2608], ["Br", "2i", 0.3475, 0.7307, 0.4], ["Br", "2i", 0.4563, 0.5734, 0.1152]], "relaxed_in": "r²SCAN+rVV10", "starting_structure": "a calculated one from the Alexandria database"}, "ground_state": {"method": "r²SCAN+rVV10", "program": "our DFT code", "energy_above_hull_meV_per_atom": 32, "magnetic_order": "none"}, "notes_on_the_results": {"notes": ["The highest energy at which K 3p holds most of the states is −12.29 eV, and the next band begins 7.40 eV above that."]}, "run_times": {"this_property": ["Our DFT code, r²SCAN+rVV10 single point with density of states (10 atoms, 72 k-points, 624-point k-mesh for the density of states): 57 s on 16 vCPUs (Intel Xeon)."]}}